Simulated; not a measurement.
{"formula": "GaTe", "space_group": "C2/m", "property": "an insulator's band gap by Slater's half-occupation idea, a semilocal stand-in for GW", "method": {"name": "the DFT-1/2 method, starting from the crystal as relaxed in r²SCAN+rVV10", "program": "VASP 6.6.1; Quantum ESPRESSO 7.5 for the free atoms' tabulated potentials", "run_in": "PBEsol-1/2", "in_general": "Ferreira, Marques and Teles's method (2008) adds to PBEsol the change in an atom's potential on losing half an electron, cut off to give the widest gap. It is self-consistent, without spin–orbit coupling. Against Tran and Blaha's measured gaps (2017), ours average 0.3 eV too wide for 32 semiconductors (at worst 1.0), and too narrow for five wide-gap oxides (0.5), seven wide-gap halides (1.0), and copper(I) oxide and halides (0.9). Quantum ESPRESSO's atomic code gives that change in the potential, and VASP the levels. Our own scripts trim the change, add it to the PAW data, choose the shells and radii, and find the band edges.", "caveats": ["Its base functional and its rule for d shells were kept here partly because the alternatives overshot measured gaps further, and this crystal may have been among those compared."]}, "values": {"band_gap_in_PBEsol-1/2_in_eV": 1.32, "excess_of_the_least_direct_gap_over_the_band_gap_in_PBEsol-1/2_in_eV": 0.01}, "structure": {"cell": {"a": 17.595, "b": 4.084, "c": 10.542, "beta": 105.27}, "sites": [["Ga", "4i", 0.0629, 0, 0.0825], ["Ga", "4i", 0.2604, 0, 0.6987], ["Ga", "4i", 0.3623, 0, 0.5829], ["Te", "4i", 0.0409, 0, 0.3254], ["Te", "4i", 0.3395, 0, 0.3248], ["Te", "4i", 0.345, 0, 0.9481]], "relaxed_in": "r²SCAN+rVV10", "starting_structure": "a measured one from the Crystallography Open Database"}, "notes_on_the_results": {"notes": ["Band gap in PBEsol-1/2, by VASP, on the structure that r²SCAN+rVV10 gave: 1.32 eV, indirect, from the zone-boundary point k = (1, 0, −0.5) to a point near k = (1, 0, −0.33). At their nearest, the two edges' k-points lie 0.10 Å⁻¹ apart. The least direct gap is 1.33 eV, at a point near k = (1, 0, −0.39). Here k is in the reciprocal axes of the conventional cell.", "In plain PBEsol, the valence top's projection on the atoms' orbitals is 60% Te p and 28% Ga p. A quarter of an electron was taken from each of Te 5p and Ga 4p, since their atoms are bonded to corrected atoms and share the hole with them.", "The radii were scanned on a coarser k-mesh, where plain PBEsol gives a gap of 0.93 eV. Each shell was scanned with the other kept shells corrected. With Te 5p's potential cut off at 1.73, 2.03 and 2.37 Å, the gap is 1.26, 1.32 and 1.24 eV, against 1.02 without it, so 2.01 Å was taken, at the peak of a curve through those. With Ga 4p's potential cut off at 2.03, 2.37 and 2.78 Å, the gap is 1.27, 1.32 and 1.26 eV, against 1.22 without it, so 2.36 Å was taken, at the peak of a curve through those.", "With the correction, the projection is 61% Te p and 28% Ga p at the valence top, and 49% Ga s, 26% Te p and 14% Te s at the conduction bottom. Only 60% of the bottom projects on the atoms' orbitals, so much of it lies outside their spheres, which those shares don't show.", "Band gap in r²SCAN+rVV10 itself, by our DFT code in the ground state: 1.31 eV, indirect, from the zone-boundary point k = (1, 0, −0.5) to a point near k = (0.95, 0, −0.29)."]}, "run_times": {"this_calculation": ["VASP, PBEsol-1/2 ground state and band-edge search, with the coarser runs that choose the correction (12 atoms, 36 k-points): 7.2 min on 16 vCPUs (AMD EPYC)."]}}